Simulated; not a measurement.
{"formula": "Y2Cu4Ga3Si", "space_group": "P-4m2", "property": "orbital make-up of the electronic states", "method": {"name": "r²SCAN, with Löwdin's projections of the states", "program": "our DFT code", "known_error": "In our tests on 61 crystals, our DFT code and VASP agreed within 0.05 eV on a centre and 1 point on a share nine times in ten, but another choice of orbitals often changes a share by 10 to 60% of itself, and typically moves a centre by 0.1 eV, or by 0.3 for an early metal's d and 0.7 for a metal's p."}, "notes": ["Our DFT code projects the states on free atoms' orbitals, made orthogonal by Löwdin's method, and our own script averages over energy, so counts and shares are approximate.", "A shell's centre is the mean energy of the middle 80% of its filled states, over all its element's atoms, and its marks are the means around their 10% and 90% points. Its count includes its share of the bonds, so a formally empty shell has one too.", "Energies are from the Fermi level, and states are counted down to −12 eV, or −17 for Y 4d, Ga 4s, Ga 4p and Si 3p. A shell may have gaps between its marks, so its centre is a mean and needn't be a level. Weight in a distant band can pull a mark far out, and the centre too.", "Densities of states are of both spins, and are converged to about 5%, except beside narrow peaks and in dips. Those at the Fermi level are averaged over about 0.1 eV, so beside a steep edge they take in its tail.", "The rest of the states lies in shells that aren't named, such as most elements' outer s, or in no orbital, as between the atoms. Most metals' empty p shells aren't projected on, so their neighbours' counts and shares take in part of that weight.", "The d shell of Y is wide enough to take in part of the neighbours' states, so its weight in the filled states and at the Fermi level can be too high."], "values": {"filled_shells": {"Y 4d": {"electrons_per_atom": 2.2, "centre_eV": -2.43, "lower_mark_eV": -7.0, "upper_mark_eV": -0.3}, "Cu 3d": {"electrons_per_atom": 9.7, "centre_eV": -3.56, "lower_mark_eV": -4.5, "upper_mark_eV": -2.5}, "Ga 4s": {"electrons_per_atom": 1.2, "centre_eV": -6.75, "lower_mark_eV": -9.2, "upper_mark_eV": -2.0}, "Ga 4p": {"electrons_per_atom": 2.6, "centre_eV": -2.84, "lower_mark_eV": -6.6, "upper_mark_eV": -0.5}, "Si 3p": {"electrons_per_atom": 3.1, "centre_eV": -3.69, "lower_mark_eV": -7.4, "upper_mark_eV": -1.0}}, "states_at_the_fermi_level_per_eV_per_atom": 0.4, "mean_states_per_eV_per_atom_in_ranges_from_the_fermi_level": {"−1.5 to 0 eV": 0.47, "−0.3 to 0 eV": 0.45, "0 to 0.3 eV": 0.37, "0 to 1.5 eV": 0.3}, "shares_at_the_fermi_level_percent": {"Y 4d": 37, "Ga 4p": 32, "Cu 3d": 12, "Si 3p": 6, "Ga 4s": 3, "the rest": 9}, "states_at_the_fermi_level_per_eV_per_atom_of_its_element": {"Y 4d": 0.75, "Cu 3d": 0.12, "Ga 4s": 0.046, "Ga 4p": 0.43, "Si 3p": 0.24}}, "structure": {"cell": {"a": 4.057, "c": 10.018}, "sites": [["Y", "2g", 0, 0.5, 0.2503], ["Cu", "1a", 0, 0, 0], ["Cu", "1b", 0.5, 0.5, 0], ["Cu", "2g", 0, 0.5, 0.6293], ["Ga", "1c", 0.5, 0.5, 0.5], ["Ga", "2g", 0, 0.5, 0.8679], ["Si", "1d", 0, 0, 0.5]], "relaxed_in": "r²SCAN", "starting_structure": "a calculated one from the Alexandria database"}, "ground_state": {"method": "r²SCAN", "program": "our DFT code", "energy_above_hull_meV_per_atom": 44, "magnetic_order": "none"}, "notes_on_the_results": {"notes": ["Within 1.5 eV of the Fermi level the density of states, per eV and atom and averaged over about 0.1 eV, is highest (0.53) at the lower end of that range. Within 1.5 eV of the Fermi level it is lowest (0.21) at +1.30 eV."]}, "run_times": {"this_property": ["Our DFT code, r²SCAN single point with density of states (10 atoms, 324 k-points, 1,792-point k-mesh for the density of states): 32 s on 16 vCPUs (AMD EPYC)."]}}